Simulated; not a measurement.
{"material": "amorphous ZrO₂", "defect": "B in place of Zr", "method": "These results are calculated by density functional theory, in the hybrid HSE06 unless a key names another functional. The film is modelled by 6 periodic cells, with no surface, which were chosen from 12 for a low energy and a wide gap. First the learned potential PET-MAD-S 1.6 quenched them from the melt at about 70 K/ps, with springs to keep hot anions from pairing. r²SCAN then aged each by keeping whichever of over 100 local disturbances lowered it, and r²SCAN+rVV10 relaxed it to zero stress. Plain r²SCAN then relaxed its atoms once more. Each site is a random Zr atom of a cell. The film only relaxes about the defect, and isn't melted or annealed with it, so an impurity that was there during growth may be bonded otherwise. Our plane-wave PAW DFT code relaxed each charge at fixed volume and spin, first in r²SCAN (500 eV) from distorted starts and from the neighbouring charges' structures, and then in HSE06 (450 eV) from the best of those, at Γ. Spin–orbit coupling and zero-point motion are left out. Charged cells have Kumagai and Oba's correction, and vertical levels that of Gake et al., both in our own code, with the film's dielectric constants from perturbation theory in r²SCAN, at Γ in one to three of its cells.", "known_error": "In our tests, mostly on vacancies, H and main-group guests in oxides and nitrides, a site's thermodynamic level in HSE06 moved by 0.05 eV in VASP at the same structures (root mean square), by 0.2 in a cell four times as large, and by 0.2 with 60% more starts, which moved a mean of six sites by 0.1. Most hardly moved, and a few by 1 eV or more. Those starts moved HSE06's vertical levels by 0.4 eV, and formation energies in both HSE06 and r²SCAN by 0.2, apart from two sites in Si₃N₄. Where we compared them, HSE06's gaps of such cells lay from about 1.5 eV under measured ones (SiO₂ and AlN) to about 1 over (Nb₂O₅), so whether a level near an edge is in a real film's gap isn't settled.", "check_against_measurements": "In HSE06, eleven vertical levels in amorphous oxides were 0.9 eV from measured absorption, photoemission and detrapping energies (root mean square), which misses our bar of 0.6, though an absorption also has the attraction that these leave out. The error in a change was 1.2 eV, against 2.1 for predicting none. HSE06's thermodynamic levels in two silicate glasses failed against redox potentials in melts: under 80% of pairs were in order, and changes were worse than predicting none. A melt compensates each charge and these cells don't, and the errors follow the defect's charge, by about 1 eV for each unit.", "definitions": "A level is the Fermi level at which two relaxed charges are equal in energy, whatever barrier lies between them. A vertical level keeps the atoms of its first charge, and has no attraction between electron and hole. Each method's edges are its own highest filled and lowest empty levels of the same cell with nothing added. They can be tail states, and they and the film's own traps can lie on the miscoordinated atoms that a fast quench leaves. U is the level at which a charge gains an electron less that at which it loses one. It is given only at sites where every carrier is on or beside the defect, and the spin on the B changes in both steps with no bond between anions made or broken, so its mean needn't be the difference of the mean levels. A carrier counts as spread if under about half of it lies in a sphere of 15 atoms' volume. So small a cell can't hold a shallow, hydrogen-like state. A state with no unpaired electron is spin-restricted. Each method has its own state of each charge, which is the lowest that it found, except that one with a spread carrier has to be 0.7 eV lower to count, and one with a carrier trapped elsewhere 0.5 eV. Charges that weren't tried can be lower, as the film itself can trap further carriers. A bond is any contact within 0.45 Å of the covalent radii's sum that no third atom bridges at over 80°. Formation energies have the Fermi level at the method's own valence edge, and exchange atoms with α-rhombohedral B and ω-Zr. They leave out what the glass itself gained, where undoing the defect shows a gain. If the B held all the change, its formal valence would be the charge plus 4. An atom's spin or share is that in its Voronoi cell.", "charges_tried": ["0", "−1"], "site": "3 of 6", "place_angstrom": [1.01, 1.56, 10.16], "bonds_of_the_Zr_that_was_there_in_r2scan": "O at 2.05, O at 2.06, O at 2.12, O at 2.13, O at 2.14, O at 2.14 Å", "the_host_cells_atoms_by_number_of_bonds_in_r2scan": {"O": {"2": 2, "3": 44, "4": 26}, "Zr": {"5": 1, "6": 14, "7": 17, "8": 4}}, "structure_before_relaxing_made_from_the_r2scan_host": {"lattice_angstrom": [[10.934, -0.122, 0.162], [-0.114, 11.28, 0.072], [0.161, 0.07, 10.862]], "positions_angstrom": {"O1": [3.13, 9.31, 3.2], "O2": [2.6, 5.38, 9.8], "O3": [5.47, 4.79, 5.38], "O4": [10.8, 6.61, 10.31], "O5": [4.55, 7.03, 3.26], "O6": [2.62, 10.76, 8.12], "O7": [4.6, 0.75, 9.43], "O8": [3.43, 4.46, 2.07], "O9": [6.38, 7.21, 7.99], "O10": [10.29, 1.44, 11.53], "O11": [7.09, 6.42, 3.68], "O12": [6.81, 1.28, 4.74], "O13": [9.45, -0.11, 6.65], "O14": [0.7, 9.49, 3.93], "O15": [7.52, 9.7, 7.96], "O16": [8.4, 7.69, 9.93], "O17": [2.09, 2.19, 8.44], "O18": [2.09, 0.56, 2.9], "O19": [9.95, 2.79, 7.47], "O20": [8.09, 10.7, 4.19], "O21": [4.83, 9.09, 8.9], "O22": [7.8, 10.85, 10.19], "O23": [1.36, 7.56, 6.01], "O24": [4.35, 2.72, 0.36], "O25": [3.5, 4.63, 7.32], "O26": [9.49, 7.07, 3.08], "O27": [10.01, 9.75, 10.71], "O28": [7.24, 2.45, 10.12], "O29": [2.85, 8.97, 0.73], "O30": [9.56, 6.37, 6.43], "O31": [8.59, 5.69, 1.14], "O32": [11.3, 3.45, 9.98], "O33": [6.01, 9.33, 2.89], "O34": [0.92, 5.54, 1.14], "O35": [10.4, 11.09, 2.65], "O36": [4.42, 11.37, 4.52], "O37": [10.81, 5.21, 4.39], "O38": [1.76, 3.09, 3.58], "O39": [4.76, 0.81, 1.92], "O40": [8.69, 3.93, 5.16], "O41": [4.44, 7.04, 6.27], "O42": [0.84, 10.7, 6.16], "O43": [-0.87, 3.77, 2.12], "O44": [10.79, 1.36, 4.8], "O45": [3.03, 5.32, 4.55], "O46": [4.48, 3.01, 3.83], "O47": [6.97, 3.86, 3.37], "O48": [7.43, 1.69, 7.17], "O49": [7.08, 4.29, 7.31], "O50": [3.61, 6.7, 0.73], "O51": [1.58, 7.08, 3.39], "O52": [0.49, 8.33, 1.2], "O53": [8.52, -2.15, 1.88], "O54": [2.6, 1.38, 5.91], "O55": [9.32, 8.7, 5.12], "O56": [7.27, 0.68, 1.59], "O57": [3.28, 9.25, 5.98], "O58": [-0.09, 0.63, 8.6], "O59": [2.0, -0.06, 10.96], "O60": [5.85, 5.12, 1.22], "O61": [8.75, 4.98, 9.45], "O62": [4.89, 2.57, 6.55], "O63": [2.16, 8.43, 9.18], "O64": [5.61, 5.13, 9.49], "O65": [1.75, 2.48, 11.95], "O66": [5.15, 10.12, 0.27], "O67": [11.18, 5.35, 8.0], "O68": [6.61, 9.12, 5.47], "O69": [5.36, 10.92, 7.0], "O70": [6.27, 7.72, 11.27], "O71": [10.48, 8.63, 8.12], "O72": [1.26, 3.57, 6.27], "Zr73": [6.75, 3.14, 5.47], "Zr74": [9.7, 6.71, 8.46], "Zr75": [10.09, 10.6, 4.74], "Zr76": [8.11, 3.04, 8.47], "Zr77": [9.52, 7.8, 0.93], "Zr78": [0.22, 1.96, 2.57], "Zr79": [1.61, 5.07, 3.0], "Zr80": [6.15, 0.06, 3.25], "Zr81": [8.96, -0.27, 1.03], "Zr82": [0.53, 1.47, 6.7], "Zr83": [10.26, 4.59, 0.39], "Zr84": [1.49, 9.95, 1.99], "Zr85": [1.77, 4.26, 8.33], "Zr86": [3.31, 3.48, 5.48], "Zr87": [4.24, 4.82, 10.97], "Zr88": [5.41, 5.53, 7.36], "Zr89": [6.99, 5.89, -0.26], "Zr90": [7.69, 8.39, 3.82], "Zr91": [8.64, 5.02, 3.35], "Zr92": [4.13, 0.97, 7.46], "Zr93": [3.44, 10.21, 9.93], "Zr94": [5.26, 5.06, 3.3], "Zr95": [5.36, 8.72, 6.94], "Zr96": [4.59, 8.38, 1.72], "Zr97": [3.38, 2.28, 2.22], "Zr98": [1.96, 7.23, 10.82], "Zr99": [10.34, 4.45, 6.24], "Zr100": [7.32, 11.15, 6.26], "Zr101": [2.62, 10.86, 4.73], "Zr102": [10.79, 7.36, 4.73], "Zr103": [9.37, 10.25, 8.75], "Zr104": [3.12, 7.51, 4.69], "Zr105": [1.57, 9.12, 7.35], "Zr106": [6.62, 9.15, 9.83], "Zr107": [5.93, 1.19, 10.98], "B108": [1.01, 1.56, 10.16]}}, "gap_in_hse06_ev": 5.15, "gap_in_r2scan_ev": 3.99, "levels": [{"charges": "0/−1", "above_valence_edge_in_hse06_ev": 1.2, "below_conduction_edge_in_hse06_ev": 3.94, "above_valence_edge_in_r2scan_ev": 0.53, "notes_on_hse06": ["Here a carrier lies mainly on the film's atoms beyond the defect's first neighbours at charge 0, in a trap that the film has anyway or that the defect made."]}], "states_in_hse06": [{"charge": "0", "unpaired_electrons": 1, "carriers": "some trapped elsewhere in the film", "lowest_of_the_charges_tried_at_fermi_levels": "below 1.20 eV", "formation_energy_in_r2scan_ev": 6.99, "bonds_of_the_added_B": "O at 1.36, O at 1.37, O at 1.39 Å", "atoms_with_most_spin": [{"atom": "O36", "spin": 0.79, "from_the_added_atom_angstrom": 6.4, "bonds": "Zr at 2.05, Zr at 2.12 Å"}, {"atom": "O1", "spin": 0.15, "from_the_added_atom_angstrom": 5.9, "bonds": "Zr at 2.17, Zr at 2.22, Zr at 2.34, Zr at 2.40 Å"}], "other_minima": [{"uncorrected_energy_over_this_in_hse06_ev": 0.82, "unpaired_electrons": 1, "carriers": "on or beside the defect"}, {"uncorrected_energy_over_this_in_hse06_ev": 1.1, "unpaired_electrons": 1, "carriers": "on or beside the defect"}], "unpaired_electrons_tried_in_either_method": [1], "starts": {"HSE06": 3, "r²SCAN": 11}, "largest_force_ev_per_angstrom": 0.016, "relaxed_positions_of_atoms_that_moved_over_0.15_angstrom": {"O10": [10.47, 1.5, 11.47], "O12": [6.58, 1.24, 4.7], "O13": [9.3, -0.28, 6.57], "O15": [7.36, 9.73, 7.95], "O17": [2.18, 2.19, 8.14], "O32": [11.37, 3.27, 10.19], "O35": [10.31, 11.19, 2.71], "O36": [4.46, 11.0, 4.35], "O39": [4.86, 0.94, 1.96], "O54": [2.7, 1.31, 5.76], "O58": [-0.19, 0.53, 8.44], "O59": [2.2, -0.1, 11.15], "O67": [11.15, 5.23, 8.1], "O69": [5.23, 10.94, 6.89], "Zr78": [0.18, 1.97, 2.74], "Zr80": [6.31, 0.03, 3.11], "Zr81": [9.11, -0.25, 0.93], "Zr82": [0.63, 1.46, 6.87], "Zr101": [2.45, 10.82, 4.74], "B108": [0.6, 2.4, 10.98]}}, {"charge": "−1", "unpaired_electrons": 0, "lowest_of_the_charges_tried_at_fermi_levels": "above 1.20 eV", "formation_energy_in_r2scan_ev": 7.51, "correction_included_in_hse06_ev": 0.31, "bonds_of_the_added_B": "O at 1.37, O at 1.39, O at 1.39 Å", "unpaired_electrons_tried_in_either_method": [0], "starts": {"HSE06": 1, "r²SCAN": 8}, "largest_force_ev_per_angstrom": 0.033, "relaxed_positions_of_atoms_that_moved_over_0.15_angstrom": {"O10": [10.71, 1.12, 11.38], "O13": [9.29, -0.31, 6.57], "O17": [2.2, 2.2, 8.15], "O36": [4.56, 11.24, 4.42], "O43": [-0.94, 3.63, 2.09], "O54": [2.72, 1.36, 5.81], "O58": [-0.12, 0.45, 8.38], "O59": [1.87, 0.0, 11.06], "O65": [1.74, 2.22, 11.92], "Zr78": [0.18, 1.98, 2.76], "Zr80": [6.29, 0.06, 3.18], "Zr81": [9.08, -0.35, 0.95], "Zr82": [0.68, 1.45, 6.84], "B108": [1.14, 1.16, 11.25]}}]}